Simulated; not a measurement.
{"formula": "Y2ScCBi", "space_group": "P4/mmm", "property": "relaxed structure and formation energy", "method": {"name": "r²SCAN", "program": "dft", "known_error": "On compounds other than oxides and halides in our tests, it missed measured formation enthalpies by 0.06 eV per atom and volumes by 1.6% on average. Its competing phases and elements may have used any of our builds. Put on one zero, their energies agreed within 0.13 meV per atom in nine of ten, but about one magnetic run in fifty ended in another state."}, "notes": ["A learned potential took the relaxation's first steps, and DFT finished it. No distortion of lower symmetry was looked for, except any that an order of spins or orbitals brings, so the crystal may be unstable against one.", "The values with spin–orbit coupling rest on a further run, with no atom moved and the spins started along c. All the others leave it out. In our tests on four compounds of Pb, formation energies lay 0.12 eV per atom below measured enthalpies on average without the coupling, and 0.03 below with it.", "The hull is built from a list of measured and predicted phases of these elements, in the same method. Most of those were relaxed by a learned potential and then loosely by DFT, which in a few left the potential's cell as it was.", "In our tests the cohesive energies of 22 transition metals missed by 0.4 eV per atom on average, and a compound carries its elements' errors in proportion.", "Without spin–orbit coupling, which lowers free atoms of Tl, Pb, Bi and Po, the cohesive energy is too high.", "The states at the Fermi level are averaged over about 0.1 eV.", "Our list of phases has no other structure of this formula, so none was compared."], "caution": "Some of these results are doubtful; see the notes after them.", "values": {"formation_energy_eV_per_atom": -0.701, "energy_above_hull_meV_per_atom": 71, "cohesive_energy_eV_per_atom": 5.13, "band_gap_eV": 0.0, "states_at_fermi_level_per_eV_per_atom": 0.61, "unenhanced_sommerfeld_coefficient_mJ_per_K2_per_mol_of_atoms": 1.43, "density_g_per_cm3": 6.63, "volume_Å3_per_atom": 22.23, "magnetic_order": "antiferromagnetic", "kind_of_order_is_decided_in_this_method": false, "net_moment_μB_per_formula_unit": 0.0, "formation_energy_with_spin_orbit_eV_per_atom": -0.679, "band_gap_with_spin_orbit_eV": 0.0, "states_at_fermi_level_with_spin_orbit_per_eV_per_atom": 0.61, "dimensions_of_bonding": 3, "is_polar": false, "nearest_neighbours_Å": {"Sc–C": 2.29, "Y–C": 2.46, "Y–Bi": 3.36}, "neighbours": {"Y": "2 C at 2.46 Å (180° apart), 4 Sc at 3.36 Å, 4 Bi at 3.36 Å and 4 Y at 3.48 Å", "Sc": "2 C at 2.29 Å (180° apart), 8 Y at 3.36 Å and 4 Bi at 3.48 Å", "C": "2 Sc at 2.29 Å and 4 Y at 2.46 Å [CSc₂Y₄ octahedron]", "Bi": "8 Y at 3.36 Å and 4 Sc at 3.48 Å [cuboctahedron]"}, "lowest_mixture_of_other_formulas": [{"formula": "Y2Sc2CBi2", "space_group": "I4/mmm", "share_of_atoms": 0.7, "formation_energy_eV_per_atom": -0.923, "structure_is_from": "Alexandria"}, {"formula": "Y2C", "space_group": "R-3m", "share_of_atoms": 0.3, "formation_energy_eV_per_atom": -0.418, "structure_is_from": "the Materials Project"}], "energy_above_that_mixture_meV_per_atom": 71}, "structure": {"cell": {"a": 4.928, "c": 4.577}, "sites": [["Y", "2e", 0, 0.5, 0.5], ["Sc", "1a", 0, 0, 0], ["C", "1b", 0, 0, 0.5], ["Bi", "1c", 0.5, 0.5, 0]], "relaxed_in": "r²SCAN", "before_relaxation": {"source": "a calculated one from the Alexandria database", "space_group": "P4/mmm", "cell": {"a": 4.945, "c": 4.596}, "sites": [["Y", "2e", 0, 0.5, 0.5], ["Sc", "1a", 0, 0, 0], ["C", "1b", 0, 0, 0.5], ["Bi", "1c", 0.5, 0.5, 0]]}}, "notes_on_the_results": {"notes": ["The formation energy is relative to hcp Y (ferromagnetic in r²SCAN, unlike the real metal; the moments lower that metal by about 40 meV per Y atom), hcp Sc (ferromagnetic in r²SCAN, unlike the real metal; the moments lower that metal by about 40 meV per Sc atom), graphite and rhombohedral Bi.", "The magnetic order is undecided, since the lowest states are too close to rank with confidence. Only some starts reach its moments, and DFT often gives such a metal moments that the real one lacks, so this one's may not be real."]}, "run_times": {"relaxation_and_ground_state": ["The learned potential PET-MAD, first guess at the structure, which DFT may not use (5 atoms): 13 s on 4 vCPUs (AMD EPYC).", "r²SCAN single point, 13 runs: from 6 s (5 atoms, 288 k-points, light settings) to 55 s (10 atoms, 144 k-points, spin-polarised, light settings) on 4 vCPUs (AMD EPYC), summing to 3.9 min.", "r²SCAN single point (10 atoms, 384 k-points, spin-polarised): 14 s on 16 vCPUs (AMD EPYC).", "r²SCAN relaxation, 2 runs (5 atoms, 320 k-points, spin-polarised, 5 steps): 24 to 35 s each on 4 vCPUs (AMD EPYC).", "r²SCAN single point with band energies (10 atoms, 384 k-points, bands at 106 k-points, spin-polarised): 17 s on 16 vCPUs (AMD EPYC).", "r²SCAN single point with density of states (10 atoms, 5×5×5 k-mesh, 10×10×10 k-mesh for the density of states, spin-polarised): 15 s on 16 vCPUs (AMD EPYC).", "r²SCAN+SOC single point with density of states (10 atoms, 5×5×5 k-mesh, 10×10×10 k-mesh for the density of states): 33 s on 16 vCPUs (AMD EPYC).", "Together these used 42 vCPU-minutes."]}}